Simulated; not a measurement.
{"formula": "Tb2S3", "space_group": "Pnma", "property": "point defect", "of": {"defect": "S vacancy", "site": ["S", "4c", 0.2724, 0.25, 0.1961]}, "method": {"name": "DD-RSH-CAM supercell at one k-point, with the atoms held where r²SCAN left them after a search in PBEsol, and corrected for its size", "program": "VASP 6.6.1, with our DFT code for the band gap and the permittivities, and pydefect 0.10.1 for the correction", "known_error": "Seven anion vacancies' levels were 0.2 eV from measured ones on average."}, "notes": ["VASP then ran DD-RSH-CAM on two of the defect's structures and on the perfect cell, with the atoms held. Those are the states that were stable in r²SCAN or might become so, and the hybrid hasn't tested any other charge. The valence-band top is the perfect cell's highest level, moved by r²SCAN's step from its k-point to the true top, and the gap of 1.5 eV is DD-RSH-CAM's by our DFT code. The 4f electrons of Tb are held in the core, so any band edge, level or trapping that they would bring is left out. DD-RSH-CAM's share of exact exchange falls from 100% at short range to 14% at long range, which is the inverse of the crystal's electronic permittivity, and is half way between at 0.4 Å.", "A shallow level's depth isn't the hybrid's own, since the model takes its mass and permittivity from the study in r²SCAN.", "The remaining notes are on the crystal's structure and ground state.", "Tb is calculated as trivalent, with its 4f electrons held in the core, so their moment and levels are left out. Its PAW file is pslibrary's, regenerated with an added f projector that was set by agreement with VASP."], "caution": "Some of these results are doubtful; see the notes after them.", "values": {"host_band_gap_eV": 1.49, "stable_charges": [2, 1, 0], "further_charges_may_be_stable": true, "transition_levels": [{"charges": "+2/+1", "above_valence_band_eV": 1.41, "below_conduction_band_eV": 0.08, "kind": "shallow donor"}, {"charges": "+1/0", "above_valence_band_eV": 1.47, "below_conduction_band_eV": 0.02, "kind": "shallow donor"}]}, "structure": {"cell": {"a": 10.676, "b": 3.886, "c": 10.503}, "sites": [["Tb", "4c", 0.01, 0.25, 0.1866], ["Tb", "4c", 0.1919, 0.25, 0.504], ["S", "4c", 0.1193, 0.25, 0.9444], ["S", "4c", 0.2724, 0.25, 0.1961], ["S", "4c", 0.454, 0.25, 0.8731]], "relaxed_in": "r²SCAN", "starting_structure": "a calculated one from the Materials Project"}, "ground_state": {"method": "r²SCAN", "program": "our DFT code", "energy_above_hull_meV_per_atom": 0, "magnetic_order_without_4f_moments": "none"}, "notes_on_the_results": {"notes": ["Charges from +2 to 0 were calculated, in a supercell of 60 atoms whose images lie 10.5 Å apart. There, at one mean-value k-point, away from Γ, VASP relaxed seven defect structures with PBEsol, and then, with r²SCAN, the best at each charge that the defect held. A relaxation stops, often at its first step in the second functional, once it is predicted to gain under 4 meV more in the first or 8 meV in the second, and that gain is counted. One that runs out of steps may have up to 50 meV left. The size correction (after Kumagai and Oba) uses a static permittivity of 16.9 to 18.4 by axis. Of three sites it is on the one that is lowest at a charge of +2, by 0.46 and 1.36 eV in PBEsol. Its other charges were started only there, and on another site its levels may differ.", "As the Fermi level rises through the gap, the defect's charge goes from +2 to +1, then 0. (+2/+1) is shallow: no deeper state of its electron was found, and a hydrogen-like model with a calculated band mass of 0.45 free-electron masses binds it by roughly 0.082 eV. (+1/0) is shallow: no deeper state of its electron was found, and a hydrogen-like model with a calculated band mass of 0.45 free-electron masses binds it by roughly 0.02 eV. No negative state was found to be stable in the gap.", "Counting from the valence-band top, the study from r²SCAN's energies, in HSE06's gap of 1.3 eV, has (+2/+1) shallow, about 0.082 eV from the conduction-band bottom by a hydrogen-like model; (+1/0) shallow, about 0.02 eV from the conduction-band bottom by a hydrogen-like model.", "At a charge of +2, its 5 nearest Tb (at first 2.80 to 3.35 Å away) move about 0.2 Å outwards, and its nearest S (at first 3.11 Å away) moves about 0.45 Å inwards.", "In DD-RSH-CAM some of the charge is in a band at a charge of +1, so that state is left out.", "No run was made at a negative charge, since the search stops where PBEsol shows no level of the defect's own for more electrons, so such a state isn't ruled out.", "These further numbers aren't settled. A state at a charge of +1 isn't counted, since some of the charge is in a band. If it is counted, then by DD-RSH-CAM's own states, at +2 and +1, (+2/+1) lies 0.00 eV below the conduction-band bottom. The energy of so spread an electron depends on the cell. At its one k-point, the perfect crystal's lowest empty level lies 0.43 eV above the conduction-band bottom, and the electron gains up to 0.23 eV by exchange with itself.", "The remaining notes are on the crystal's structure and ground state.", "At its size, the gap in r²SCAN is typically 20 to 40% too narrow, by our tests, and can be under half the real one."]}, "run_times": {"this_property": ["Our DFT code, r²SCAN DFPT permittivity and Born charges with their ground state (20 atoms, 72 k-points, 432-point k-mesh for the field's response in a reduced basis): 5.8 min on 16 vCPUs (AMD EPYC).", "Our DFT code, RPA@r²SCAN dielectric matrix at one q-point with its ground state (20 atoms, 2 k-points, 1,818 empty bands, 150 eV screening cutoff): 2.0 min on 16 vCPUs (Intel Xeon).", "Our DFT code, DD-RSH-CAM single point (20 atoms, 32 k-points): 2.7 min on 32 vCPUs (Intel Xeon).", "Our DFT code, r²SCAN single point (20 atoms, 24 k-points): 10 s on 4 vCPUs (AMD EPYC).", "Our DFT code, HSE06 single point (20 atoms, 32 k-points): 84 s on 32 vCPUs (AMD EPYC).", "Our DFT code, r²SCAN single point with band energies (20 atoms, 48 k-points, bands at 4 k-points): 20 s on 4 vCPUs (AMD EPYC).", "Our DFT code, r²SCAN DFPT Γ-point phonons, permittivity and Born charges with their ground state (20 atoms, 72 k-points, 432-point k-mesh for the field's response in a reduced basis): 13 min on 16 vCPUs (AMD EPYC).", "pydefect, finite-size charge corrections, 8 runs: 2 to 4 s each on 4 vCPUs, summing to 21 s.", "Its runs, timed or not, include those on the perfect crystal, and the semilocal search for the defect's structures."]}}